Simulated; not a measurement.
{"formula": "AlSb", "space_group": "F-43m", "property": "a dopant's or impurity's charge states, levels and formation energy", "of": {"defect": "interstitial Zn"}, "series": ["Guests between the atoms in AlSb (F-43m)", "Zn between the atoms in different crystals"], "results": {"r²SCAN+rVV10": {"method": {"name": "r²SCAN+rVV10 supercell at one k-point, searched from several starting structures in PBEsol, corrected for its size, and set against HSE06's band edges, with the energies of the states that are stable or nearly so from a larger supercell of 128 atoms at four k-points", "program": "VASP 6.6.1 for the supercells and the alignment of the band edges, and our DFT code for the host's permittivities, gap in HSE06 and competing phases, with our own scripts for the search, the relaxations and the size correction", "known_error": "As it's run here, against 10 measured levels of interstitials (all in Si or Ge), this method was 0.08 eV off on average, or 7% of the gap (18% at worst), where guessing mid-gap is 27% off. Any that it didn't find in the gap (2) count as at its edge. That passed our mark. The tests of the method as it's run here weren't blind: the calculation, and our rules for which values count, were refined after results on those cases had been seen, though nothing was fitted to them. Formation energies were checked only for 8 interstitial 3d metals in Si, and were 0.43 eV (16%) from measured ones on average, and mostly too low.", "formation_energies": "They are VASP's, all raised by 0.01 eV, which is our DFT code's difference from it on single points at a charge of 0, each with its own elements. That is because VASP's PAW files here are lighter."}, "values": {"host_band_gap_in_HSE06_eV": 1.76, "stable_charges": [2, 1, 0], "transition_levels": [{"charges": "+2/+1", "above_valence_band_eV": 0.2, "below_conduction_band_eV": 1.56}, {"charges": "+1/0", "above_valence_band_eV": 0.61, "below_conduction_band_eV": 1.15}], "formation_energy_with_fermi_level_at_valence_band_top_eV": {"+2": 0.85, "+1": 1.05, "0": 1.66, "-1": 3.76, "-2": 6.13}, "formation_energy_with_fermi_level_in_mid_gap_eV": 1.66, "growth_for_these_energies": {"favours_the_defect": "most", "chemical_potentials_from_elements_at_0_K_eV": {"Zn": 0.0}, "in_equilibrium_with": ["elemental Zn"]}, "unpaired_electrons": {"+2": 0, "+1": 1, "0": 0}, "capture_of_a_carrier": {"check_of_the_relaxation_energy": {"method": "r²SCAN+rVV10 in VASP, on its own structures, corrected for each cell's size", "in_the_first_supercell_at_one_k_point_eV": 0.09, "in_128_atoms_with_four_k_points_eV": 0.07}, "charge_before": 1, "captures": "electron", "zero_phonon_line_eV": 1.15, "relaxation_energy_eV": 0.09, "mean_phonon_energy_meV": null, "huang_rhys_factor": null, "classical_barrier_to_nonradiative_capture_eV": null, "emission_peak_if_radiative_eV": 1.06, "emission_width_at_300_K_eV": 0.16}}, "bader_charges": {"method": "Bader's partition of r²SCAN+rVV10's density in our DFT code, on VASP's structures and spins, in units of e. They are usually much smaller than formal charges.", "by_the_cell's_charge": {"+2": {"guest": 0.22, "nearest_neighbours": [{"element": "Al", "count": 3, "mean_charge": 1.76, "in_the_perfect_crystal": 1.84}, {"element": "Sb", "count": 3, "mean_charge": -1.53, "in_the_perfect_crystal": -1.84}]}, "+1": {"guest": 0.1, "nearest_neighbours": [{"element": "Al", "count": 4, "mean_charge": 1.78, "in_the_perfect_crystal": 1.84}, {"element": "Sb", "count": 6, "mean_charge": -1.73, "in_the_perfect_crystal": -1.84}]}, "0": {"guest": -0.26, "nearest_neighbours": [{"element": "Al", "count": 4, "mean_charge": 1.8, "in_the_perfect_crystal": 1.84}, {"element": "Sb", "count": 6, "mean_charge": -1.76, "in_the_perfect_crystal": -1.84}]}}}, "second_code": {"method": "Our DFT code repeated the stable states in r²SCAN+rVV10 as single points on VASP's structures and spins, with its own PAW files and its own energies of the elements. It then searched each for a lower electronic state, with the spin free and the atoms held. The structures, the band edges, any change in a larger supercell and any hydrogen-like estimate are taken from the first calculation, so those aren't checked.", "levels_above_valence_band": {"(+2/+1)": {"VASP_eV": 0.2, "dft_eV": 0.23, "difference_as_percent_of_the_gap": 1.9}, "(+1/0)": {"VASP_eV": 0.61, "dft_eV": 0.63, "difference_as_percent_of_the_gap": 1.2}}, "formation_energy_from_the_elements_in_mid_gap": {"VASP_eV": 1.65, "dft_eV": 1.66, "difference_as_percent": 0.6}, "search_by_charge": {"+2": "It found no state more than 0.05 eV lower.", "+1": "It found no state more than 0.05 eV lower.", "0": "It found no state more than 0.05 eV lower."}}, "g0w0": {"method": "Our DFT code ran G₀W₀ from r²SCAN, without spin–orbit coupling, on the host's own cell, with a k-mesh of 4×4×4, and on the defect's closed shells, with the supercell's 54 sites and one k-point. A closed shell's quasiparticle gives the level with the atoms held, and our own code corrects that for the cell's size, taking its charge as a point. VASP's energy of the relaxation that follows is added where an electron leaves, and subtracted where one arrives. A level that takes several electrons at once is the mean of its steps. These levels weren't converged in the cell's size or checked against measurements, and a d or f level can depend strongly on the functional from which G₀W₀ starts.", "host's_gap_eV": 1.95, "levels": {"(+2/+1)": {"r²SCAN+rVV10's_level_as_percent_of_HSE06's_gap": 11, "G₀W₀'s_level_above_its_valence_band_eV": 0.28, "as_percent_of_its_gap": 15, "steps": [{"from_charge": 2, "to_charge": 1, "G₀W₀'s_level_with_the_atoms_held_eV": 1.07, "r²SCAN+rVV10's_relaxation_energy_eV": 0.74, "change_in_a_larger_supercell_eV": -0.05}]}, "(+1/0)": {"r²SCAN+rVV10's_level_as_percent_of_HSE06's_gap": 35, "G₀W₀'s_level_above_its_valence_band_eV": 0.7, "as_percent_of_its_gap": 36, "steps": [{"from_charge": 0, "to_charge": 1, "G₀W₀'s_level_with_the_atoms_held_eV": 0.59, "r²SCAN+rVV10's_relaxation_energy_eV": 0.09, "change_in_a_larger_supercell_eV": 0.02}]}}}}, "HSE06": {"method": {"name": "HSE06 supercell at one k-point, with the atoms relaxed from where r²SCAN+rVV10 left them after a search in PBEsol, and corrected for its size, with r²SCAN+rVV10's changes of energy in a larger supercell of 128 atoms at four k-points", "program": "Our DFT code, after the semilocal runs in VASP 6.6.1, with our own scripts for the search, the relaxations and the size correction", "known_error": "As it's run here, against 9 measured levels of interstitials (all in Si or Ge), this method was 0.13 eV off on average, or 12% of the gap (28% at worst), where guessing mid-gap is 26% off. Any that it didn't find in the gap (2) count as at its edge. That missed our pass mark, since it lacked over a fifth of the levels. It gave no value for 1 more. The tests of the method as it's run here weren't blind: the calculation, and our rules for which values count, were refined after results on those cases had been seen, though nothing was fitted to them."}, "values": {"host_band_gap_eV": 1.76, "stable_charges": [2, 1, 0], "transition_levels": [{"charges": "+2/+1", "above_valence_band_eV": 0.16, "below_conduction_band_eV": 1.59}, {"charges": "+1/0", "above_valence_band_eV": 0.62, "below_conduction_band_eV": 1.14}], "capture_of_a_carrier": {"check_of_the_relaxation_energy": {"method": "r²SCAN+rVV10 in VASP, on its own structures, corrected for each cell's size", "in_the_first_supercell_at_one_k_point_eV": 0.09, "in_128_atoms_with_four_k_points_eV": 0.07}, "charge_before": 1, "captures": "electron", "zero_phonon_line_eV": 1.14, "relaxation_energy_eV": 0.07, "mean_phonon_energy_meV": null, "huang_rhys_factor": null, "classical_barrier_to_nonradiative_capture_eV": null, "emission_peak_if_radiative_eV": 1.07, "emission_width_at_300_K_eV": 0.14}}}, "DD-RSH-CAM": {"method": {"name": "DD-RSH-CAM supercell at one k-point, with the atoms relaxed from where r²SCAN+rVV10 left them after a search in PBEsol, and corrected for its size, with r²SCAN+rVV10's changes of energy in a larger supercell of 128 atoms at four k-points", "program": "Our DFT code, after the semilocal runs in VASP 6.6.1, with our own scripts for the search, the relaxations and the size correction", "known_error": "As it's run here, against 9 measured levels of interstitials (all in Si or Ge), this method was 0.23 eV off on average, or 20% of the gap (54% at worst), and mostly too high, where guessing mid-gap is 26% off. Any that it didn't find in the gap (2) count as at its edge. That missed our pass mark, since it lacked over a fifth of the levels. It gave no value for 1 more. The tests of the method as it's run here weren't blind: the calculation, and our rules for which values count, were refined after results on those cases had been seen, though nothing was fitted to them."}, "values": {"host_band_gap_eV": 1.79, "stable_charges": [2, 1, 0], "transition_levels": [{"charges": "+2/+1", "above_valence_band_eV": 0.15, "below_conduction_band_eV": 1.64}, {"charges": "+1/0", "above_valence_band_eV": 0.74, "below_conduction_band_eV": 1.05}], "capture_of_a_carrier": {"check_of_the_relaxation_energy": {"method": "r²SCAN+rVV10 in VASP, on its own structures, corrected for each cell's size", "in_the_first_supercell_at_one_k_point_eV": 0.09, "in_128_atoms_with_four_k_points_eV": 0.07}, "charge_before": 1, "captures": "electron", "zero_phonon_line_eV": 1.05, "relaxation_energy_eV": 0.07, "mean_phonon_energy_meV": null, "huang_rhys_factor": null, "classical_barrier_to_nonradiative_capture_eV": null, "emission_peak_if_radiative_eV": 0.98, "emission_width_at_300_K_eV": 0.14}}}}, "agreement": "The functionals r²SCAN+rVV10, HSE06 and DD-RSH-CAM agree that this defect can turn positive (a donor level), and that it is stable at a charge of +2, +1 and 0. A level counts here however deep it is, and needn't dope the crystal. Of the levels that can be compared, (+1/0) differs most: r²SCAN+rVV10, HSE06 and DD-RSH-CAM put it 35%, 35% and 41% of the way up their gaps, and differ by 6% of the gap. These results aren't independent: the hybrids start from r²SCAN+rVV10's structures and spins, or from each other's, and try no other charge, and r²SCAN+rVV10 takes HSE06's band edges.", "formation_energy_from_the_elements_in_mid_gap": {"about": "The guest comes from its element at 0 K, and any atom that it replaces returns to its own, so no compound limits their chemical potentials. The Fermi level is in the middle of HSE06's gap, and each method has its own lowest charge there. The elements have r²SCAN's structures and magnetic orders in each method, but for weak moments and moves worth under 0.05 eV, and any change that r²SCAN found in a larger supercell is added in each. Unless it's noted otherwise, the r²SCAN and rev-vdW-DF2 values are VASP's, shifted by our DFT code's difference from it on single points in r²SCAN. The HSE06 value comes from the same code and supercells as its levels, with no dispersion forces. The rev-vdW-DF2 value comes from single points in VASP on r²SCAN's structures and spins, at each charge within 0.5 eV of the lowest in r²SCAN. HSE06's and rev-vdW-DF2's formation energies haven't been checked against measurements.", "r²SCAN+rVV10": {"program": "VASP, shifted towards our DFT code", "charge": 0, "energy_eV": 1.66}, "HSE06": {"program": "our DFT code", "charge": 0, "energy_eV": 1.69, "by_charge_with_fermi_level_at_valence_band_top_eV": {"+2": 0.9, "+1": 1.07, "0": 1.69}}, "rev-vdW-DF2": {"program": "VASP, shifted towards our DFT code", "charge": 0, "energy_eV": 1.4}, "agreement": {"on_the_sign": "they agree", "spread_eV": 0.29, "spread_as_percent_of_the_mean_size": 18}}, "explaining_quantities": {"about": "These are for the first supercell, and the charges that came out stable, except those whose energy is only an estimate. Each functional relaxes from the last one's structure, and stops once it's predicted to gain under 8 meV more (16 in r²SCAN, after its first step), so distances may be a few hundredths of an Å off its own minimum, or still the last one's. One k-point can split bonds that should be equal, by as much as 6% for a soft centre in a narrow gap, and so a splitting of that size doesn't show a real distortion. A guest's move off its site may be false too. Orbitals are Kohn–Sham ones at the supercell's one k-point, which misses the band edges, and count from that functional's own valence-band top with no correction for the cell's charge, so they aren't transition levels. The nearest atoms needn't all be bonded.", "host_band_edges_on_r²SCAN+rVV10's_structure_with_the_mean_potentials_aligned": {"r²SCAN+rVV10": {"valence_band_top_eV": 0.0, "conduction_band_bottom_eV": 1.42}, "HSE06": {"valence_band_top_eV": -0.26, "conduction_band_bottom_eV": 1.49}}, "host_static_permittivity_in_r²SCAN_principal_values": [11.5, 11.5, 11.5], "r²SCAN+rVV10": {"moments_and_shares": "within VASP's atomic spheres", "by_charge": {"+2": {"no_atom_moved_in_this_functional": true, "nearest_atoms_Å": {"Sb": [2.65, 2.65, 2.66], "Al": [2.7, 2.74, 2.75]}, "largest_move_of_a_host_atom_Å": 0.2, "the_cell's_moment_μB": 0, "highest_filled_orbital": {"eV": -0.18, "percent_on_the_guest": 0}, "lowest_empty_orbital": {"eV": 1.02, "percent_on_the_guest": 32}}, "+1": {"no_atom_moved_in_this_functional": true, "nearest_atoms_Å": {"Al": [2.73, 2.74, 2.75, 2.75], "Sb": [3.06, 3.08, 3.08, 3.1, 3.11, 3.13]}, "largest_move_of_a_host_atom_Å": 0.09, "the_cell's_moment_μB": 1, "moment_on_the_guest_μB": 0.21, "highest_filled_orbital": {"eV": 0.2, "percent_on_the_guest": 40}, "lowest_empty_orbital": {"eV": 0.49, "percent_on_the_guest": 42}}, "0": {"no_atom_moved_in_this_functional": true, "nearest_atoms_Å": {"Al": [2.68, 2.69, 2.69, 2.69], "Sb": [3.06, 3.09, 3.11, 3.12, 3.13, 3.17]}, "largest_move_of_a_host_atom_Å": 0.06, "the_cell's_moment_μB": 0, "highest_filled_orbital": {"eV": 0.43, "percent_on_the_guest": 42}, "lowest_empty_orbital": {"eV": 1.7, "percent_on_the_guest": 6}}}}, "HSE06": {"moments_and_shares": "Hirshfeld's and Voronoi's, in our DFT code", "by_charge": {"+2": {"nearest_atoms_Å": {"Sb": [2.64, 2.65, 2.65], "Al": [2.71, 2.75, 2.76]}, "largest_move_of_a_host_atom_Å": 0.19, "the_cell's_moment_μB": 0, "highest_filled_orbital": {"eV": -0.22, "percent_on_the_guest": 0}, "lowest_empty_orbital": {"eV": 1.43, "percent_on_the_guest": 19}}, "+1": {"no_atom_moved_in_this_functional": true, "nearest_atoms_Å": {"Al": [2.73, 2.74, 2.75, 2.75], "Sb": [3.06, 3.08, 3.08, 3.1, 3.11, 3.13]}, "largest_move_of_a_host_atom_Å": 0.09, "the_cell's_moment_μB": 1, "moment_on_the_guest_μB": 0.26, "highest_filled_orbital": {"eV": 0.32, "percent_on_the_guest": 24}, "lowest_empty_orbital": {"eV": 0.86, "percent_on_the_guest": 26}}, "0": {"nearest_atoms_Å": {"Al": [2.69, 2.7, 2.7, 2.7], "Sb": [3.06, 3.1, 3.12, 3.12, 3.13, 3.17]}, "largest_move_of_a_host_atom_Å": 0.07, "the_cell's_moment_μB": 0, "highest_filled_orbital": {"eV": 0.58, "percent_on_the_guest": 25}, "lowest_empty_orbital": {"eV": 2.05, "percent_on_the_guest": 3}}}}, "DD-RSH-CAM": {"moments_and_shares": "Hirshfeld's and Voronoi's, in our DFT code", "by_charge": {"+2": {"nearest_atoms_Å": {"Sb": [2.65, 2.66, 2.66], "Al": [2.72, 2.76, 2.77]}, "largest_move_of_a_host_atom_Å": 0.2, "the_cell's_moment_μB": 0, "highest_filled_orbital": {"eV": -0.22, "percent_on_the_guest": 0}, "lowest_empty_orbital": {"eV": 1.53, "percent_on_the_guest": 19}}, "+1": {"nearest_atoms_Å": {"Al": [2.74, 2.75, 2.77, 2.77], "Sb": [3.06, 3.09, 3.09, 3.1, 3.11, 3.13]}, "largest_move_of_a_host_atom_Å": 0.11, "the_cell's_moment_μB": 1, "moment_on_the_guest_μB": 0.26, "highest_filled_orbital": {"eV": 0.4, "percent_on_the_guest": 24}, "lowest_empty_orbital": {"eV": 1.03, "percent_on_the_guest": 25}}, "0": {"nearest_atoms_Å": {"Al": [2.7, 2.71, 2.71, 2.71], "Sb": [3.06, 3.1, 3.12, 3.12, 3.13, 3.17]}, "largest_move_of_a_host_atom_Å": 0.08, "the_cell's_moment_μB": 0, "highest_filled_orbital": {"eV": 0.64, "percent_on_the_guest": 25}, "lowest_empty_orbital": {"eV": 2.09, "percent_on_the_guest": 2}}}}}, "structure": {"host": {"relaxed_in": "r²SCAN+rVV10", "relaxed_by": "our DFT code", "cell": {"a": 6.158}, "sites": [["Al", "4a", 0, 0, 0], ["Sb", "4c", 0.25, 0.25, 0.25]], "starting_structure": "a measured one from the Crystallography Open Database"}, "defect_in_r²SCAN+rVV10": {"supercell_vectors_Å": [[9.237, 0.0, -9.237], [0.0, 9.237, -9.237], [9.237, 9.237, 0.0]], "the_16_nearest_atoms_from_the_guest_by_charge_Å": {"+2": [["Sb", 0.92, 2.31, -0.91], ["Sb", -2.31, -0.9, -0.93], ["Sb", 0.94, -0.9, 2.32], ["Al", -0.7, -2.51, 0.73], ["Al", -0.72, 0.74, -2.54], ["Al", 2.55, 0.73, 0.73], ["Sb", -2.15, 2.17, 2.16], ["Al", -3.78, 0.7, 0.66], ["Al", -0.65, 0.7, 3.79], ["Al", -0.66, 3.8, 0.68], ["Al", 2.38, -2.36, -2.38], ["Sb", 0.86, -3.93, -0.86], ["Sb", 0.86, -0.85, -3.96], ["Sb", 3.97, -0.86, -0.85], ["Sb", -2.26, -3.95, 2.27], ["Sb", -2.28, 2.29, -3.99]], "+1": [["Al", -1.58, -1.56, 1.58], ["Al", 1.59, -1.55, -1.6], ["Al", 1.58, 1.61, 1.56], ["Al", -1.57, 1.6, -1.59], ["Sb", 0.01, -3.06, -0.01], ["Sb", -3.08, 0.03, -0.01], ["Sb", 0.0, 0.03, 3.08], ["Sb", 3.1, 0.03, -0.02], ["Sb", 0.01, 0.03, -3.11], ["Sb", 0.01, 3.13, -0.02], ["Al", 1.56, -4.6, 1.54], ["Al", -1.55, -4.59, -1.57], ["Al", 1.57, -1.52, 4.61], ["Al", -4.61, -1.53, -1.57], ["Al", 4.64, -1.52, 1.54], ["Al", -1.55, 1.58, 4.62]], "0": [["Al", -1.55, -1.52, 1.57], ["Al", 1.57, -1.52, -1.56], ["Al", 1.55, 1.58, 1.53], ["Al", -1.53, 1.59, -1.55], ["Sb", 0.02, -3.06, 0.0], ["Sb", -3.09, 0.05, 0.02], ["Sb", 0.0, 0.05, 3.11], ["Sb", 0.04, 0.06, -3.12], ["Sb", 3.13, 0.05, -0.02], ["Sb", 0.01, 3.17, -0.01], ["Al", -1.53, -4.58, -1.55], ["Al", 1.57, -4.58, 1.55], ["Al", -4.6, -1.49, -1.55], ["Al", -1.52, -1.48, -4.63], ["Al", 1.57, -1.49, 4.62], ["Al", 4.65, -1.48, 1.54]]}}}, "notes": {"on all the methods": ["Charges from +2 to −2 were calculated, in a supercell of 54 atoms whose images lie 13.1 Å apart. There, at one mean-value k-point, away from Γ, VASP relaxed 64 defect structures with PBEsol, and then, with r²SCAN+rVV10, the best at each charge that the defect held. A relaxation stops, often at its first step in the second functional, once it is predicted to gain under 4 meV more in the first or 8 meV in the second (16 after its first step), and that gain is counted. One that runs out of steps may have up to 50 meV left. The size correction (after Kumagai and Oba) uses a static permittivity of 11.5. Of the structures in PBEsol, 48 began from random places, at charges of +2, +1, 0 and −1, and three of these came to no usable end. Where PBEsol left other forms near the best there, the lowest few were relaxed in r²SCAN+rVV10 too. Last, three in PBEsol began from the best structure of a nearby charge. That stage found no clearly lower state that is counted.", "That near the valence-band top, and at so high a charge, (+2/+1) may not lie in the gap at all, given the error of the correction for the cell's size.", "Only its likeliest places and some random ones were calculated, so a lower one may have been missed.", "A guest that takes a host atom's site, and leaves that atom between the others, can count as this defect too, but the search often misses such forms. The values aren't compared with those of the two as separate defects, which may cost less.", "Only the nearest neighbours are listed, so longer bonds may be left out.", "Every value leaves out spin–orbit coupling, which in r²SCAN+rVV10 narrows the host's gap by 0.21 eV (14%).", "The host was relaxed with its symmetry kept. On a coarser k-mesh that both codes took, VASP's gap with the supercell's PAW files differs from our DFT code's in HSE06 by +0.052 eV (+3.0%), and in DD-RSH-CAM by +0.204 eV (+11.4%). The conduction-band bottom is set by our DFT code's gap, so depths below it from VASP's cells would change by as much against VASP's own.", "DD-RSH-CAM's share of exact exchange comes from the electronic permittivity in r²SCAN, and wasn't made self-consistent. Fitted to the screening in the random-phase approximation on r²SCAN's bands, its inverse range is 1.14 Å⁻¹.", "The search can still miss a lower structure. In 91 settled defects of a random sample, twelve further random starting structures at each charge that they held lowered the least energy at some Fermi level by over 0.1 eV in 11, in r²SCAN's first supercell. The median of those falls was 0.4 eV (17% of the gap), and the largest 1.9 eV. Counting unstable charges too, 27 of 424 states fell by over 0.1 eV. This record's values include no such further random structures.", "To scale any error here, 0.1 eV is 5.7% of this crystal's gap in HSE06. The tests and other runs of ours that the methods' notes cite mostly used earlier builds of the programs."], "on r²SCAN+rVV10": ["Aligned by the mean electrostatic potential, HSE06's valence-band top lies 0.26 eV below r²SCAN+rVV10's, and its conduction-band bottom 0.07 eV above r²SCAN+rVV10's, whose gap is 1.42 eV with the supercell's settings. Unless it is said below, a deep level stays put while those edges move, so its depth changes by that edge's shift.", "With r²SCAN+rVV10, VASP also relaxed the states that are stable or nearly so in a larger supercell, of 128 atoms whose images lie 17.4 Å apart, and corrected them likewise. That changed their energies by +0.03 eV at +2, −0.01 eV at +1 and +0.01 eV at 0. In that cell they and the perfect crystal were last relaxed with four k-points in place of one, which by itself changed their energies by up to 0.03 eV. The results include those changes, while the structures and the relaxation that follows a capture are the first cell's. Any other charge takes the change of the nearest one that was repeated. Counting from the valence-band top, the first cell alone gave (+2/+1) at 0.24 eV; (+1/0) at 0.59 eV.", "No negative state was found to be stable in the gap (though the crossing (0/−1) lies only 0.35 eV inside the conduction band).", "At a charge of +2, it has 3 Sb at 2.65 Å and 3 Al at 2.70 to 2.75 Å. At a charge of +1, with one unpaired electron and 47% of the atoms' spin on one Zn, it has 4 Al at 2.74 Å and 6 Sb at 3.06 to 3.13 Å. At a charge of 0, it has 4 Al at 2.69 Å and 6 Sb at 3.06 to 3.17 Å.", "At a charge of +1 the defect can capture an electron from the conduction-band bottom, which frees 1.15 eV. The atoms then move, by 1.5 amu^½ Å in mass-weighted distance, and give 0.09 eV to phonons, so the emission peaks at 1.06 eV. They relax too little within the cell for the phonons' energy to be told from noise, but by a classical estimate the band is 0.16 eV wide at half its height at 300 K. As it came, that energy is 30 meV, for a Huang–Rhys factor of 3.1, which is only for information. The two states' parabolas cross 3.1 eV up, which is the classical barrier to capture without light. Any error in HSE06's gap passes into these energies. With so little relaxation the barrier can't be told from noise either. In our tests of an earlier version of this method in GaN, emission peaks were 0.15 to 0.9 eV too low, or 4 to 26% of its gap.", "At a charge of −1 and −2, where it isn't stable, the last carriers may be the band's own, which only so small a cell holds near the defect. The level (+2/+1) lies inside r²SCAN's own valence band, and would leave the gap if it moved with that edge to HSE06's.", "The chemical potentials rest on energies at 0 K in r²SCAN+rVV10, by our DFT code, of the elements, the host and any competing phases, each relaxed within its symmetry and searched for lower magnetic states in small cells. Those phases were picked from lists of known and predicted crystals by earlier calculations and learned potentials' estimates, so one may have been missed. Unmeasured cells that seem to be only the host with a little of the guest weren't counted."], "on HSE06": ["Our DFT code then relaxed the perfect cell and five of the defect's structures in HSE06, on the same lattice but without dispersion forces. The perfect cell's atoms hardly moved. The valence-band top is the perfect cell's highest level, moved by HSE06's step from its k-point to the true top, and the gap of 1.8 eV is HSE06's by our DFT code.", "At each structure's end our DFT code searched for a lower electronic state, with the net spin free. The atoms were held in that search, so it can miss a state that is lower only once they have moved. For the states that count it found none more than 0.03 eV lower.", "With r²SCAN+rVV10, VASP also relaxed the states that are stable or nearly so in a larger supercell, of 128 atoms whose images lie 17.4 Å apart, and corrected them likewise. That changed their energies by +0.03 eV at +2, −0.01 eV at +1 and +0.01 eV at 0. In that cell they and the perfect crystal were last relaxed with four k-points in place of one, which by itself changed their energies by up to 0.03 eV. HSE06 wasn't run in that cell, and its energies at those charges are given the same changes. Any other charge takes the change of the nearest one that was repeated.", "As the Fermi level rises through the gap, the defect's charge goes from +2 to +1, then 0. (+2/+1) lies 0.16 eV above the valence-band top and 1.59 eV below the conduction-band bottom. (+1/0) lies 0.62 eV above the valence-band top and 1.14 eV below the conduction-band bottom. No negative state was found to be stable in the gap (though the crossing (0/−1) lies only 0.30 eV inside the conduction band).", "Counting from the valence-band top, the study from r²SCAN+rVV10's energies, in the same gap, has (+2/+1) at 0.20 eV; (+1/0) at 0.61 eV.", "At a charge of +2, it has 3 Sb at 2.65 Å and 3 Al at 2.71 to 2.76 Å. At a charge of +1, with one unpaired electron, it has 4 Al at 2.74 Å and 6 Sb at 3.06 to 3.13 Å. At a charge of 0, it has 4 Al at 2.70 Å and 6 Sb at 3.06 to 3.17 Å.", "In HSE06 some of the charge is in a band at a charge of −2, so that state is left out.", "The defect's own relaxation in HSE06 gained 0.01 eV at +2, 0.00 eV at +1, 0.01 eV at 0 and 0.00 eV at −1.", "At a charge of +1 the defect can capture an electron from the conduction-band bottom, which frees 1.14 eV. The atoms then move, by 1.3 amu^½ Å in mass-weighted distance, and give 0.07 eV to phonons, so the emission peaks at 1.07 eV. They relax too little within the cell for the phonons' energy to be told from noise, but by a classical estimate the band is 0.14 eV wide at half its height at 300 K. As it came, that energy is 31 meV, for a Huang–Rhys factor of 2.2, which is only for information. The two states' parabolas cross 4.2 eV up, which is the classical barrier to capture without light. Any error in HSE06's gap passes into these energies. With so little relaxation the barrier can't be told from noise either. This hybrid's light, as it's calculated here, wasn't checked against measurement."], "on DD-RSH-CAM": ["Our DFT code then relaxed the perfect cell and five of the defect's structures in DD-RSH-CAM, on the same lattice but without dispersion forces. The perfect cell's atoms hardly moved. The valence-band top is the perfect cell's highest level, moved by DD-RSH-CAM's step from its k-point to the true top, and the gap of 1.8 eV is DD-RSH-CAM's by our DFT code. DD-RSH-CAM's share of exact exchange falls from 100% at short range to 10% at long range, which is the inverse of the crystal's electronic permittivity, and is half way between at 0.4 Å.", "At each structure's end our DFT code searched for a lower electronic state, with the net spin free. The atoms were held in that search, so it can miss a state that is lower only once they have moved. For the states that count it found none more than 0.03 eV lower.", "With r²SCAN+rVV10, VASP also relaxed the states that are stable or nearly so in a larger supercell, of 128 atoms whose images lie 17.4 Å apart, and corrected them likewise. That changed their energies by +0.03 eV at +2, −0.01 eV at +1 and +0.01 eV at 0. In that cell they and the perfect crystal were last relaxed with four k-points in place of one, which by itself changed their energies by up to 0.03 eV. DD-RSH-CAM wasn't run in that cell, and its energies at those charges are given the same changes. Any other charge takes the change of the nearest one that was repeated.", "As the Fermi level rises through the gap, the defect's charge goes from +2 to +1, then 0. (+2/+1) lies 0.15 eV above the valence-band top and 1.64 eV below the conduction-band bottom. (+1/0) lies 0.74 eV above the valence-band top and 1.05 eV below the conduction-band bottom. No negative state was found to be stable in the gap.", "Counting from the valence-band top, the study from r²SCAN+rVV10's energies, in HSE06's gap of 1.8 eV, has (+2/+1) at 0.20 eV; (+1/0) at 0.61 eV. That puts (+2/+1) 1.56 eV and (+1/0) 1.15 eV below HSE06's conduction-band bottom.", "At a charge of +2, it has 3 Sb at 2.66 Å and 3 Al at 2.72 to 2.77 Å. At a charge of +1, with one unpaired electron, it has 4 Al at 2.76 Å and 6 Sb at 3.06 to 3.13 Å. At a charge of 0, it has 4 Al at 2.71 Å and 6 Sb at 3.06 to 3.17 Å.", "In DD-RSH-CAM some of the charge is in a band at a charge of −1 and −2, so those are left out.", "The defect's own relaxation in DD-RSH-CAM gained 0.01 eV at +2, 0.01 eV at +1 and 0.01 eV at 0.", "At a charge of +1 the defect can capture an electron from the conduction-band bottom, which frees 1.05 eV. The atoms then move, by 1.3 amu^½ Å in mass-weighted distance, and give 0.07 eV to phonons, so the emission peaks at 0.98 eV. They relax too little within the cell for the phonons' energy to be told from noise, but by a classical estimate the band is 0.14 eV wide at half its height at 300 K. As it came, that energy is 34 meV, for a Huang–Rhys factor of 2.1, which is only for information. The two states' parabolas cross 3.4 eV up, which is the classical barrier to capture without light. Any error in DD-RSH-CAM's gap passes into these energies. With so little relaxation the barrier can't be told from noise either. This hybrid's light, as it's calculated here, wasn't checked against measurement."]}, "run_times": ["HSE06 single point, with a search for lower states, in our DFT code (54 atoms): 125 s on 8 vCPUs (AMD EPYC).", "HSE06 relaxation, with a search for lower states, in our DFT code (54 atoms): 87 s on 8 vCPUs (AMD EPYC).", "HSE06 band edges of the host in our DFT code (2 atoms): 5 s on 16 vCPUs (AMD EPYC).", "HSE06 relaxation, with a search for lower states, in our DFT code, 5 runs (55 atoms): 12 to 17 s each on one H200.", "DD-RSH-CAM single point, with a search for lower states, in our DFT code (54 atoms): 146 s on 8 vCPUs (AMD EPYC).", "DD-RSH-CAM relaxation, with a search for lower states, in our DFT code (54 atoms): 109 s on 8 vCPUs (AMD EPYC).", "DD-RSH-CAM band edges of the host in our DFT code (2 atoms): 6 s on 16 vCPUs (AMD EPYC).", "DD-RSH-CAM relaxation, with a search for lower states, in our DFT code, 5 runs (55 atoms): 18 to 23 s each on one H200.", "HSE06 single point, with a search for lower states, in our DFT code (55 atoms): 8 s on one H200.", "DD-RSH-CAM single point, with a search for lower states, in our DFT code (55 atoms): 10 s on one H200.", "HSE06 single point of a reference in our DFT code (2 atoms): 15 s on 8 vCPUs (AMD EPYC).", "r²SCAN+rVV10 single point, with a search for lower states, in our DFT code, 4 runs (54 to 55 atoms): 30 to 103 s each on 8 vCPUs (AMD EPYC, Intel Xeon).", "r²SCAN+rVV10 single point of a reference in our DFT code (2 atoms): 6 s on 8 vCPUs (AMD EPYC).", "G₀W₀ of the host in our DFT code (2 atoms): 7 s on 16 vCPUs (Intel Xeon).", "G₀W₀ of a doped supercell in our DFT code, 2 runs (55 atoms): 79 to 80 s each on 16 vCPUs (Intel Xeon)."]}